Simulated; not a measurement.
{"formula": "LiV3O8", "space_group": "P2_1/m", "property": "the optical frequencies, with the atoms that move in each", "method": {"name": "lattice dynamics at Γ, starting from the crystal as relaxed in HSEsol", "program": "our DFT code", "run_in": "HSEsol", "as_run": ["Our DFT code calculated the vibrations at Γ by perturbation theory in HSEsol, for the relaxed crystal. The force constants come from a coarser k-mesh than usual, and are corrected by the change that r²SCAN shows between the two."], "in_general": "The harmonic frequencies at the zone centre of the primitive cell are calculated in the ground state's own method and magnetic order, for a metal or an insulator. They leave out the longitudinal shift, anharmonicity and the rest of the zone, so they can't show that a crystal is stable. Against 15 or more crystals' measurements, r²SCAN's and HSE06's highest frequency was typically 2 or 3% off, more if soft. Our DFT code gives the force constants, or VASP the forces on displaced atoms, from which our own scripts take them. The scripts impose the crystal's symmetry and the acoustic sum rule, and find the modes.", "caveats": ["Those differ slightly, which adds to the error of any difference between the runs, and can by itself fail a check."]}, "notes": ["Our DFT code calculated the vibrations at Γ by perturbation theory in HSEsol, for the relaxed crystal. The force constants come from a coarser k-mesh than usual, and are corrected by the change that r²SCAN shows between the two."], "caution": "Some of these results are doubtful; see the notes after them.", "values": {"lowest_optical_vibration_at_Γ_in_cm⁻¹": -31, "highest_vibration_at_Γ_without_the_longitudinal_shift_in_cm⁻¹": 1122}, "structure": {"cell": {"a": 6.651, "b": 3.524, "c": 11.612, "beta": 104.88}, "sites": [["Li", "2e", 0.1813, 0.25, 0.1819], ["V", "2e", 0.6948, 0.25, 0.0381], ["V", "2e", 0.7311, 0.25, 0.3081], ["V", "2e", 0.8734, 0.25, 0.5818], ["O", "2e", 0.0506, 0.25, 0.4276], ["O", "2e", 0.1819, 0.25, 0.6754], ["O", "2e", 0.3933, 0.25, 0.96], ["O", "2e", 0.5055, 0.25, 0.2225], ["O", "2e", 0.6733, 0.25, 0.452], ["O", "2e", 0.7683, 0.25, 0.6888], ["O", "2e", 0.8204, 0.25, 0.9389], ["O", "2e", 0.8709, 0.25, 0.1731]], "relaxed_in": "HSEsol", "starting_structure": "a calculated one from the Materials Project"}, "notes_on_the_results": {"notes": ["Optical vibrations at Γ in cm⁻¹, each with the element that has the largest share of its kinetic energy: 31i (96% Li), 27i (95% Li), 67 (78% V), 75 (57% O), 78 (69% V), 84 (50% V), 105 (69% V), 124 (61% V), 148 (71% V), 149 (50% O), 151 (48% V), 181 (61% V), 184 (61% Li), 185 (73% Li), 205 (49% O), 221 (86% O), 224 (66% O), 226 (61% O), 230 (57% O), 239 (67% O), 252 (91% O), 252 (84% O), 257 (83% O), 260 (73% O), 269 (78% O), 271 (66% O), 274 (77% O), 279 (67% O), 279 (86% O), 291 (64% O), 293 (72% O), 295 (75% O), 314 (50% O), 324 (71% O), 326 (91% O), 329 (92% O), 331 (92% O), 332 (82% Li), 341 (53% O), 341 (76% O), 364 (60% O), 403 (87% O), 404 (80% O), 465 (88% O), 471 (96% O), 482 (94% O), 503 (89% O), 506 (90% O), 520 (96% O), 526 (81% O), 551 (84% O), 556 (85% O), 571 (99% O), 601 (74% O), 635 (69% O), 653 (98% O), 668 (64% O), 690 (99% O), 755 (87% O), 762 (80% O), 772 (97% O), 853 (74% O), 881 (82% O), 1028 (75% O), 1042 (76% O), 1059 (75% O), 1066 (75% O), 1105 (73% O), 1122 (74% O). In a polar crystal these are the transverse frequencies.", "The lowest frequency is too near zero to tell whether the crystal would distort, since for such a vibration a real one under 48 cm⁻¹ can't be told from an imaginary one.", "With an imaginary vibration, no element's frequency in step with its copies is given, nor the root mean square of all."], "on_the_method": {"caveats": ["The lowest frequency is too near zero to tell whether the crystal would distort, since for such a vibration a real one under 48 cm⁻¹ can't be told from an imaginary one."]}}, "run_times": {"this_calculation": ["Our DFT code, HSEsol DFPT Γ-point phonons with their ground state (24 atoms, 18 k-points): 46 min on 16 vCPUs (Intel Xeon).", "Our DFT code, r²SCAN DFPT Γ-point phonons with their ground state (24 atoms, 18 k-points): 5.5 min on 16 vCPUs (AMD EPYC).", "Our DFT code, r²SCAN DFPT Γ-point phonons with their ground state (24 atoms, 60 k-points): 59 s on 16 vCPUs (Intel Xeon).", "Together these used 14 vCPU-hours."]}}